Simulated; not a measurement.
{"formula": "Mg30MnFeO32", "space_group": "Pmmm", "property": "phonon spectrum", "method": {"name": "harmonic phonons by finite displacements in r²SCAN+U", "program": "The DFT code for the forces and phonopy 4.13 for the interpolation, with our own scripts for the force constants and sums", "known_error": "In our tests of r²SCAN on magnetic insulators, mostly with a U, the highest optical frequency at Γ, without any longitudinal shift, was typically 1% from the measured one and at worst 35% (17 crystals), and the entropy, which lacks the spins' part, up to 22% too low (4)."}, "notes": ["The force constants are from frozen waves at 8 distinct wavevectors, on a superlattice that is at least 16 Å across.", "The LO–TO splitting is from Born charges and ε∞ found by perturbation theory with PBEsol+U, on the crystal as relaxed in PBEsol+U, with a U of 3.5 eV on Fe and 3.9 eV on Mn, so the longitudinal modes and the highest frequency are less sure than the rest.", "The optical frequencies at Γ are without the shift of the longitudinal modes.", "The sums over the modes are given whether or not the crystal survives to each temperature, and leave out anharmonicity, thermal expansion and the spins' part.", "But for a few atoms, the crystal's cell is nearly 32 copies of a smaller one.", "The smaller cell's bands and phonon branches are folded into this one's zone, so a gap may be direct, or a state or mode lie at Γ, only by that folding.", "The forces are those of its calculated ferrimagnetic order at 0 K.", "An instability between the calculated wavevectors could be missed, as could a weak one to a uniform strain.", "The Debye temperature is that of a Debye spectrum with the same mean frequency, and can lie far from the usual one, which rests on the sound waves.", "The dispersion's lines are in the reciprocal axes of the conventional cell, and run from Γ up to the wave that doubles the primitive cell. A point with * is interpolated, which is least sure for the lowest branches, and can make a real mode imaginary. At ζ = 0 the longitudinal modes have their shift for that direction. Only the lowest and the highest modes are listed, and … stands for the rest.", "Wavevectors q are in the reciprocal axes of the conventional cell.", "The remaining notes are on the crystal's structure and ground state.", "In our tests on oxides, the gap in r²SCAN with a U missed measured ones by 0.5 eV on average, and was about as often too wide as too narrow.", "r²SCAN+U can choose the wrong magnetic order, or give one to a crystal that really has none.", "With a U, an order of the d orbitals can distort a crystal far more than it really does."], "caution": "Some of these results are doubtful; see the notes after them.", "structure": {"cell": {"a": 8.421, "b": 8.446, "c": 8.446}, "sites": [["Mg", "1a", 0, 0, 0], ["Mg", "1b", 0.5, 0, 0], ["Mg", "1c", 0, 0, 0.5], ["Mg", "1e", 0, 0.5, 0], ["Mg", "1f", 0.5, 0.5, 0], ["Mg", "1h", 0.5, 0.5, 0.5], ["Mg", "4u", 0, 0.2502, 0.2501], ["Mg", "4v", 0.5, 0.251, 0.249], ["Mg", "4w", 0.2488, 0, 0.2488], ["Mg", "4x", 0.2499, 0.5, 0.2486], ["Mg", "4y", 0.2497, 0.2499, 0], ["Mg", "4z", 0.249, 0.2496, 0.5], ["Mn", "1d", 0.5, 0, 0.5], ["Fe", "1g", 0, 0.5, 0.5], ["O", "2i", 0.2495, 0, 0], ["O", "2j", 0.2445, 0, 0.5], ["O", "2k", 0.2508, 0.5, 0], ["O", "2l", 0.2493, 0.5, 0.5], ["O", "2m", 0, 0.2494, 0], ["O", "2n", 0, 0.244, 0.5], ["O", "2o", 0.5, 0.2509, 0], ["O", "2p", 0.5, 0.2571, 0.5], ["O", "2q", 0, 0, 0.2483], ["O", "2r", 0, 0.5, 0.2431], ["O", "2s", 0.5, 0, 0.2434], ["O", "2t", 0.5, 0.5, 0.2496], ["O", "8A", 0.2502, 0.2501, 0.2505]], "relaxed_in": "r²SCAN+U (U = 1.7 eV on Mn and 2.5 eV on Fe)", "starting_structure": "a calculated one from the Materials Project"}, "values": {"has_imaginary_modes": false, "highest_frequency_cm-1": 695, "optical_frequencies_at_gamma_cm-1": [178, 184, 185, 189, 195, 211, 213, 215, 216, 218, 218, 219, 221, 238, 241, 245, 247, 253, 259, 259, 261, 262, 262, 262, 264, 265, 267, 271, 271, 272, 272, 275, 281, 283, 283, 289, 289, 290, 291, 291, 307, 309, 312, 314, 320, 320, 320, 321, 321, 321, 321, 321, 323, 323, 325, 326, 335, 339, 339, 341, 342, 342, 345, 350, 352, 353, 355, 355, 355, 356, 356, 362, 363, 364, 364, 365, 366, 368, 368, 369, 369, 370, 371, 372, 372, 373, 373, 373, 374, 376, 376, 379, 386, 387, 389, 394, 394, 400, 401, 401, 402, 404, 404, 406, 407, 408, 408, 409, 410, 410, 413, 413, 415, 415, 416, 416, 416, 418, 418, 420, 421, 421, 423, 423, 432, 434, 435, 438, 441, 444, 445, 446, 446, 446, 448, 449, 450, 451, 452, 452, 452, 453, 455, 457, 460, 471, 474, 481, 490, 491, 494, 494, 498, 498, 498, 500, 503, 506, 508, 509, 530, 530, 530, 546, 550, 550, 554, 562, 568, 569, 575, 577, 579, 584, 584, 584, 585, 586, 587, 590, 598, 607, 611, 614, 614, 618, 630, 631, 633], "highest_longitudinal_frequency_at_gamma_cm-1": 693, "frequencies_at_zone_boundary_cm-1": {"q = (0, 0, 1/2)": [116, 116, 119, 120, 168, 175, 185, 193, 197, 212, 219, 223, 223, 226, 227, 228, 232, 232, 233, 244, 253, 255, 258, 259, 260, 266, 266, 267, 267, 267, 268, 272, 274, 274, 276, 279, 283, 283, 285, 286, 286, 288, 291, 291, 296, 296, 299, 302, 302, 302, 304, 313, 313, 316, 317, 322, 322, 323, 328, 332, 340, 349, 350, 355, 356, 357, 357, 358, 358, 358, 359, 360, 361, 362, 362, 363, 363, 364, 365, 365, 370, 374, 379, 380, 381, 384, 384, 385, 387, 389, 391, 392, 392, 393, 394, 394, 395, 396, 397, 399, 400, 400, 401, 402, 403, 403, 403, 403, 405, 407, 407, 408, 408, 411, 413, 413, 413, 414, 415, 416, 417, 420, 421, 422, 424, 425, 426, 428, 429, 429, 430, 432, 432, 438, 438, 441, 447, 448, 449, 453, 459, 464, 464, 465, 465, 469, 472, 475, 476, 481, 481, 482, 482, 483, 488, 488, 488, 490, 497, 499, 516, 516, 520, 528, 529, 530, 534, 536, 536, 536, 539, 546, 551, 571, 578, 584, 586, 590, 590, 594, 597, 607, 611, 619, 623, 623, 623, 627, 635, 641, 673, 694], "q = (0, 1/2, 0)": [116, 117, 118, 119, 170, 171, 195, 198, 199, 204, 205, 211, 227, 230, 230, 230, 230, 230, 251, 256, 257, 258, 259, 260, 261, 262, 265, 266, 267, 267, 267, 267, 271, 271, 271, 273, 281, 284, 284, 285, 287, 287, 293, 294, 297, 297, 297, 298, 300, 300, 312, 314, 315, 315, 316, 317, 319, 320, 339, 342, 343, 344, 351, 351, 353, 355, 356, 356, 356, 359, 360, 361, 361, 362, 362, 362, 363, 363, 364, 366, 374, 378, 380, 380, 380, 382, 383, 388, 388, 390, 390, 391, 391, 393, 394, 394, 394, 395, 396, 396, 396, 397, 397, 402, 402, 403, 403, 403, 403, 405, 405, 406, 407, 409, 414, 414, 416, 417, 418, 419, 420, 420, 421, 421, 426, 426, 426, 427, 431, 431, 432, 434, 434, 434, 435, 437, 441, 443, 457, 459, 459, 461, 462, 464, 470, 472, 474, 475, 475, 477, 478, 478, 483, 483, 486, 488, 489, 495, 496, 500, 519, 524, 524, 524, 525, 525, 534, 535, 536, 537, 538, 539, 563, 564, 582, 584, 584, 585, 587, 592, 605, 607, 617, 617, 618, 620, 629, 631, 634, 638, 683, 684], "q = (1/2, 0, 0)": [117, 118, 119, 119, 168, 174, 195, 199, 200, 200, 210, 212, 228, 230, 230, 230, 232, 232, 248, 256, 256, 258, 258, 259, 259, 263, 263, 264, 265, 265, 267, 267, 272, 272, 272, 273, 280, 284, 284, 285, 289, 289, 294, 295, 295, 295, 296, 298, 298, 302, 312, 315, 315, 316, 317, 317, 318, 319, 336, 343, 344, 345, 351, 352, 355, 356, 357, 357, 358, 358, 358, 359, 359, 359, 360, 361, 361, 362, 362, 363, 377, 380, 383, 383, 383, 383, 384, 387, 388, 392, 393, 393, 394, 394, 395, 395, 396, 397, 398, 399, 399, 400, 400, 400, 403, 403, 404, 404, 404, 406, 406, 406, 407, 410, 413, 416, 419, 419, 419, 419, 420, 420, 420, 421, 421, 421, 423, 423, 423, 427, 427, 432, 437, 437, 437, 438, 438, 448, 454, 457, 457, 459, 459, 461, 470, 471, 474, 475, 475, 476, 477, 478, 481, 483, 483, 486, 495, 495, 495, 498, 521, 524, 524, 525, 525, 526, 534, 534, 534, 537, 538, 540, 565, 568, 582, 583, 586, 587, 588, 592, 606, 606, 617, 617, 618, 618, 630, 631, 631, 637, 684, 689], "q = (1/2, 1/2, 0)": [138, 142, 146, 147, 161, 164, 172, 173, 197, 200, 202, 211, 225, 231, 236, 237, 241, 241, 243, 245, 246, 252, 252, 254, 254, 255, 256, 256, 264, 265, 268, 270, 271, 273, 287, 287, 287, 288, 289, 289, 290, 290, 291, 292, 293, 293, 296, 297, 301, 302, 303, 305, 307, 307, 307, 308, 309, 310, 325, 326, 328, 328, 330, 332, 368, 368, 370, 371, 375, 377, 378, 378, 378, 378, 380, 381, 382, 382, 382, 382, 382, 383, 384, 384, 384, 384, 385, 386, 386, 390, 390, 392, 393, 393, 395, 395, 396, 396, 398, 400, 400, 403, 403, 405, 405, 406, 406, 407, 408, 408, 409, 410, 410, 410, 411, 411, 413, 413, 414, 416, 417, 418, 420, 420, 421, 423, 425, 426, 426, 429, 429, 432, 433, 433, 434, 434, 438, 438, 439, 440, 443, 444, 446, 448, 451, 461, 462, 466, 467, 470, 479, 482, 482, 483, 487, 487, 490, 490, 490, 490, 519, 521, 521, 523, 537, 537, 545, 546, 547, 548, 549, 550, 556, 556, 556, 558, 562, 562, 566, 566, 614, 618, 621, 623, 625, 626, 636, 641, 673, 673, 684, 689], "q = (1/2, 0, 1/2)": [140, 143, 144, 144, 156, 163, 174, 177, 198, 200, 203, 208, 224, 234, 237, 237, 240, 241, 244, 249, 249, 249, 250, 252, 252, 253, 258, 259, 263, 265, 270, 271, 271, 272, 286, 287, 288, 288, 289, 289, 291, 291, 291, 292, 292, 293, 296, 296, 299, 301, 304, 305, 306, 306, 307, 308, 315, 317, 322, 324, 325, 326, 327, 328, 365, 367, 368, 372, 373, 374, 375, 377, 379, 379, 379, 380, 380, 381, 382, 382, 383, 385, 385, 386, 387, 387, 387, 388, 388, 388, 390, 392, 393, 394, 396, 396, 398, 398, 399, 399, 400, 402, 402, 402, 402, 403, 405, 405, 407, 408, 408, 409, 411, 412, 413, 413, 413, 416, 416, 418, 418, 419, 419, 422, 423, 424, 424, 425, 427, 430, 430, 430, 430, 432, 434, 436, 436, 439, 440, 441, 441, 443, 446, 446, 456, 463, 466, 468, 474, 474, 474, 474, 480, 482, 482, 484, 485, 485, 497, 499, 520, 521, 521, 521, 541, 542, 542, 542, 544, 544, 547, 549, 549, 551, 560, 561, 562, 562, 571, 575, 611, 611, 625, 625, 626, 627, 637, 639, 675, 676, 683, 687], "q = (0, 1/2, 1/2)": [142, 143, 143, 144, 157, 159, 174, 178, 199, 201, 209, 211, 220, 229, 238, 239, 239, 241, 245, 247, 248, 249, 251, 252, 254, 255, 255, 258, 265, 266, 269, 270, 272, 272, 288, 288, 289, 289, 289, 290, 291, 291, 291, 291, 292, 293, 295, 295, 296, 300, 302, 306, 307, 307, 310, 311, 313, 316, 320, 323, 324, 325, 325, 327, 364, 368, 369, 373, 374, 374, 375, 377, 379, 379, 379, 381, 381, 382, 382, 383, 383, 383, 383, 386, 386, 389, 389, 389, 389, 389, 391, 392, 392, 393, 396, 397, 398, 399, 400, 400, 400, 400, 403, 403, 406, 407, 407, 407, 407, 408, 409, 410, 410, 411, 411, 412, 412, 413, 413, 417, 418, 418, 418, 419, 421, 421, 422, 423, 426, 427, 427, 430, 430, 430, 431, 432, 433, 434, 445, 446, 447, 449, 451, 454, 455, 468, 470, 472, 472, 473, 474, 475, 476, 480, 480, 484, 485, 485, 496, 498, 521, 524, 525, 527, 538, 539, 542, 544, 544, 546, 548, 548, 548, 548, 560, 560, 560, 560, 568, 573, 611, 614, 624, 627, 627, 627, 636, 641, 673, 674, 683, 685], "q = (1/2, 1/2, 1/2)": [156, 164, 165, 169, 170, 174, 177, 177, 177, 179, 181, 181, 182, 182, 183, 184, 225, 231, 232, 234, 237, 240, 276, 277, 277, 277, 278, 278, 278, 280, 280, 280, 280, 280, 280, 283, 283, 283, 286, 286, 292, 294, 308, 309, 312, 313, 318, 320, 322, 324, 324, 325, 325, 326, 326, 326, 326, 326, 326, 326, 327, 327, 327, 327, 328, 328, 328, 329, 329, 329, 336, 351, 369, 370, 372, 372, 373, 375, 377, 377, 382, 382, 382, 384, 384, 385, 387, 391, 392, 392, 394, 395, 395, 397, 402, 402, 403, 404, 404, 404, 405, 407, 407, 408, 409, 410, 412, 412, 412, 413, 414, 414, 416, 417, 422, 422, 424, 425, 427, 427, 429, 429, 430, 430, 431, 431, 431, 432, 434, 434, 434, 435, 436, 440, 441, 441, 442, 442, 443, 444, 445, 446, 446, 448, 448, 448, 450, 451, 452, 452, 453, 453, 454, 456, 457, 457, 459, 470, 473, 474, 542, 544, 544, 545, 546, 549, 550, 552, 552, 553, 553, 555, 558, 560, 560, 561, 561, 563, 564, 564, 565, 566, 579, 583, 668, 668, 672, 673, 673, 674, 684, 689]}, "dispersion_cm-1": {"(ζ, 0, 0)": {"ζ = 0": [0, 0, 0, 178, 184, 185, 189, 195, 211, 213, 215, 216, 218, 218, 219, 221, 238, "…", 618, 630, 631, 633, 693], "ζ = 1/4*": [61, 62, 89, 165, 165, 186, 191, 194, 198, 211, 216, 221, 223, 224, 229, "…", 624, 631, 634, 663, 693], "ζ = 1/2": [117, 118, 119, 119, 168, 174, 195, 199, 199, 200, 210, 212, 228, 230, 230, 230, 232, 232, "…", 631, 631, 637, 684, 689]}, "(0, ζ, 0)": {"ζ = 0": [0, 0, 0, 178, 184, 185, 189, 195, 211, 213, 215, 216, 218, 218, 219, 221, 238, "…", 618, 630, 631, 633, 689], "ζ = 1/4*": [61, 61, 88, 163, 163, 188, 190, 197, 198, 211, 213, 220, 221, 227, 229, 236, "…", 622, 633, 635, 660, 690], "ζ = 1/2": [116, 117, 118, 119, 170, 171, 195, 198, 199, 204, 205, 211, 227, 229, 230, "…", 631, 634, 638, 683, 684]}, "(0, 0, ζ)": {"ζ = 0": [0, 0, 0, 179, 184, 185, 189, 195, 211, 213, 215, 216, 218, 218, 219, 221, 238, "…", 618, 630, 631, 633, 691], "ζ = 1/4*": [61, 61, 88, 164, 164, 182, 191, 195, 212, 214, 216, 218, 219, 220, 222, "…", 621, 633, 636, 657, 693], "ζ = 1/2": [116, 116, 119, 120, 168, 175, 185, 193, 197, 212, 219, 223, 223, 226, 227, "…", 627, 635, 641, 673, 694]}}, "density_of_states": {"bin_width_cm-1": 40, "percent_of_modes": [0, 0, 1, 1, 3, 5, 8, 11, 7, 16, 19, 9, 4, 6, 5, 3, 2, 1]}, "mean_frequency_cm-1": 392, "mean_frequency_by_element_cm-1": {"Mg": 348, "Mn": 225, "Fe": 229, "O": 444}, "debye_temperature_of_the_mean_frequency_K": 752, "widest_gap_cm-1": 0, "zero_point_energy_meV_per_atom": 72.9, "vibrational_free_energy_meV_per_atom": {"50 K": 73, "100 K": 73, "200 K": 68, "298 K": 57, "600 K": -12, "1000 K": -158}, "vibrational_entropy_J_per_K_mol_atoms": {"50 K": 0.1, "100 K": 1.5, "200 K": 7.5, "298 K": 14.0, "600 K": 28.8, "1000 K": 40.9}, "isochoric_heat_capacity_J_per_K_mol_atoms": {"50 K": 0.5, "100 K": 4.3, "200 K": 13.6, "298 K": 18.5, "600 K": 23.1, "1000 K": 24.2}, "isochoric_specific_heat_at_298_K_J_per_g_K": 0.876, "mean_on_site_force_constant_N_per_m": {"Mg": 189, "Mn": 191, "Fe": 199, "O": 196}, "rms_displacement_along_one_axis_at_298_K_Å": {"Mg": 0.063, "Mn": 0.062, "Fe": 0.06, "O": 0.063}, "rms_displacement_along_one_axis_at_0_K_Å": {"Mg": 0.047, "Mn": 0.039, "Fe": 0.038, "O": 0.051}, "rms_displacement_by_axis_at_298_K_Å": {"Mg": {"a": 0.063, "b": 0.063, "c": 0.063}, "Mn": {"a": 0.061, "b": 0.063, "c": 0.062}, "Fe": {"a": 0.063, "b": 0.059, "c": 0.059}, "O": {"a": 0.063, "b": 0.063, "c": 0.063}}}, "ground_state": {"method": "r²SCAN+U", "program": "dft", "energy_above_hull_meV_per_atom": 7, "magnetic_order": "ferrimagnetic", "kind_of_order_is_decided_in_this_method": false}, "notes_on_the_results": {"notes": ["The zone's boundary is listed only where a wave doubles the cell. The softest mode there has 45% of its kinetic energy on Mg, 30% on O, 13% on Mn and 11% on Fe, and moves the atoms mostly along b.", "The spectrum has no gap wider than 6 cm⁻¹.", "Its d or f orbitals are ordered, and how its modes split depends on which of their states the search found.", "The remaining notes are on the crystal's structure and ground state.", "The crystal's structure is within 0.1 Å of space group P4/mmm.", "The crystal's relaxation began in space group P4/mmm with 64 atoms in the primitive cell, and didn't keep that symmetry.", "The lowest calculated mixture of competing phases rests on the fitted energy of Fe, with which that metal's compounds are usually off by 0.1 eV for each of its atoms, and seldom by over 0.3. Alloys and other metal-rich compounds of Fe are left out in r²SCAN+U, and one of them might lower the mixture.", "The magnetic order is undecided, since the lowest states are too close to rank with confidence."]}, "run_times": {"this_property": ["r²SCAN+U single point, 266 runs (spin-polarised): from 72 s (64 atoms, 32 k-points) to 17 min (128 atoms, 16 k-points) on 16 vCPUs, summing to 33 h.", "PBEsol+U single point, 2 runs (64 atoms, 3×3×3 k-mesh, spin-polarised): 12 to 16 s each on 16 vCPUs.", "PBEsol+U search for the lowest filling of the orbitals (64 atoms, 4 k-points, spin-polarised, light settings): 98 s on 16 vCPUs (Intel Xeon).", "PBEsol+U relaxation, 2 runs (64 atoms, spin-polarised): 87 s (3×3×3 k-mesh, 6 steps) and 2.0 min (96 k-points, 2 steps) on 16 vCPUs (Intel Xeon).", "PBEsol+U single point with band energies, 2 runs (64 atoms, 96 k-points, spin-polarised): 76 s (bands at 42 k-points) and 96 s (bands at 12 k-points) on 16 vCPUs (Intel Xeon).", "PBEsol+U DFPT permittivity and Born charges with their ground state (64 atoms, 36 k-points, further k-points of its own for the field's response, spin-polarised): 21 min on 16 vCPUs (Intel Xeon).", "phonopy, phonon spectrum and thermal properties from given force constants (64 atoms): 21 s on 4 vCPUs (AMD EPYC).", "phonopy, phonon density of states from given force constants (64 atoms): 6 s on 4 vCPUs (AMD EPYC).", "phonopy, phonon dispersion from given force constants (64 atoms): 4 s on 4 vCPUs (AMD EPYC).", "Together these used 543 vCPU-hours."]}}